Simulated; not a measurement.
{"series": "Selective deposition: HfCl₄ [hafnium tetrachloride], after AcOH [acetic acid], on two surfaces. The first is each member in turn, and the second is amorphous SiO₂ with 4.1 OH per nm²", "what_changes": "the first surface", "about": "These values are gathered from the members' own records, and the series may have further members that aren't given here. A pair of members is compared in the methods that have both. The methods disagree on it if two put it in opposite orders, each by more than any stated margin, and it's otherwise too close to tell if one is within that margin. Signs are counted likewise. A percentage is null where the mean size is within the margin. Agreement between methods doesn't show that they're right.", "quantities": [{"quantity": "the inhibitor's binding energy on the first clean surface less that on the second, in eV, which is negative where the first binds it more strongly", "methods_and_checks": ["Plane-wave PAW DFT, on periodic slabs. Learned potentials quenched any glass and proposed the poses and paths, and r²SCAN+rVV10 refined the lowest, so it gives the structures, bond lengths and charges. The other functionals' energies are single points on those structures, with hybrids only where the slab has a gap. A lower pose or path may exist, and only a few sorts of first reaction were searched. This method's transition states missed our check against measurements: r²SCAN+rVV10 put 18 of 19, mostly of small molecules on silicon and metals, lower against the gas than experiments do, and was off by 0.38 eV on average (76% of their mean size, or 3.7 decades in a rate at 250 °C), and rev-vdW-DF2 by 0.30 eV (59%). A second check judged r²SCAN+rVV10's mean errors by pass marks that we fixed beforehand. Its measurements are mostly of small molecules, and its desorptions mostly of weakly bound ones, near 200 K. The 55 free-energy barriers to desorption from metals were 22% off, mostly too high, which passes, but is no better than guessing one value for all (rev-vdW-DF2 was 30% off, mostly too low, and misses). Without Au and Ag r²SCAN+rVV10's error is 32%, which would miss. The 31 on bare oxides and graphite were 18% off, which passes (rev-vdW-DF2 was 29% off, and misses). The 20 prefactors of desorption were 1.5 decades off, mostly too high, which only just passes, but is no better than guessing one value for all. The 16 free-energy barriers to a first reaction on metals were 26% off, mostly too low, which misses (rev-vdW-DF2 was 26% off, mostly too low, and misses). The 14 free-energy barriers to a layer's decomposition on metals were 51% off, mostly too high, which misses, and is no better than guessing one value for all (rev-vdW-DF2 was 50% off, and misses). The worst was four times too high, in a perfect layer that left its fragments no free site, and 3 more layers gave no value. The 10 chances that a precursor reacts at a collision were 4.2 decades off, too high in 8, which misses, and is no better than guessing one value for all (rev-vdW-DF2 was 4.0 decades off, too high in 8, and misses). About half of those references are our estimates from the dose that saturates a face, whereas the calculation is for its best site. The 12 chances that H₂ or CH₄ reacts at a collision with a metal were 1.6 decades off, too high in 12, which passes (rev-vdW-DF2 was 1.0 decades off, too high in 10, and passes). The 43 full layers' densities were 27% off, which misses. On metals the outcome was right for 42 of 43 molecules that react on heating, and 18 of 27 that leave whole, which misses. Another 5 of its slowest cases hadn't ended. No rate was checked for a precursor of Mo, Ru or Hf, on a native oxide, or for any precursor on a layer. These are calculated steps on ideal slabs, and no forecast of whether or where a film grows, even where the methods agree. A rule that we built on such steps called 22 of 50 published cases of selective deposition rightly (44%), where always saying “no selectivity” gets 25."], "members": [{"member": "Cu₂O(100) with 5.6 bridging OH per nm² (a model of copper's native oxide)", "r²SCAN+rVV10": 0.16, "rev-vdW-DF2": 0.26, "optB88-vdW": 0.29, "HSE06-D3(BJ)": 0.23}, {"member": "Si(100)-(2×1), with one H on each dimer atom", "note": "Our H-terminated Si(100) is taken to keep all its H, but a dimer's loss of H₂ costs only 2.2 eV on average in r²SCAN+rVV10. So a hot face has some bare dimers, whose reactions are left out, and can outweigh those that are given.", "r²SCAN+rVV10": 0.74, "rev-vdW-DF2": 0.73, "optB88-vdW": 0.77, "HSE06-D3(BJ)": 0.75, "ωB97M-V": 0.63}, {"member": "TiN(111), with a full layer of O in the places of the next N, and H on one O in three", "note": "Our oxidised TiN ends in a closed, ordered layer, in which each O is bonded to three Ti, with no terminal OH or open Ti. In r²SCAN+rVV10 at 250 °C, eight inhibitors reacted 3 to 26 decades more slowly on it than on our amorphous TiO₂, so a real, disordered oxide on TiN may be far more reactive.", "r²SCAN+rVV10": 0.14, "rev-vdW-DF2": 0.16, "optB88-vdW": 0.21}, {"member": "a disordered RuO₂ layer on Ru(0001), with 3.8 OH per nm² (a model of ruthenium's native oxide)", "r²SCAN+rVV10": -0.41, "rev-vdW-DF2": -0.18, "optB88-vdW": -0.18}, {"member": "amorphous MoO₃ with 4.1 OH per nm² (a model of molybdenum's native oxide)", "note": "Its binding on oxidised Mo has these doubts. D3's coefficients for Mo switch near these structures, by a step of about 0.17 eV for each such atom, so HSE06-D3(BJ)'s values are less sure.", "r²SCAN+rVV10": -0.06, "rev-vdW-DF2": 0.01, "optB88-vdW": 0.04, "HSE06-D3(BJ)": 0.19, "ωB97M-V": 0.06}, {"member": "amorphous Si₃N₄ with 4.3 NH₂ and 4.3 NH per nm²", "r²SCAN+rVV10": 0.08, "rev-vdW-DF2": 0.11, "optB88-vdW": 0.14, "HSE06-D3(BJ)": 0.07, "ωB97M-V": 0.11}, {"member": "amorphous WO₃ with 4.1 OH per nm² (a model of tungsten's native oxide)", "note": "Its binding on oxidised W has these doubts. D3's coefficients for W switch near these structures, by a step of about 0.13 eV for each such atom, so HSE06-D3(BJ)'s values are less sure.", "r²SCAN+rVV10": -0.04, "rev-vdW-DF2": 0.01, "optB88-vdW": -0.01, "HSE06-D3(BJ)": 0.14, "ωB97M-V": -0.02}, {"member": "bare C54-TiSi₂(001)", "note": "Its binding on TiSi₂(001) has these doubts. The face has rearranged under the bound molecule, in that 3 of its Si–Si bonds parted. The binding includes that, and no barrier to it was searched for.", "r²SCAN+rVV10": -1.14, "rev-vdW-DF2": -1.01, "optB88-vdW": -0.92}, {"member": "bare Co(0001)", "r²SCAN+rVV10": 0.23, "rev-vdW-DF2": 0.33, "optB88-vdW": 0.42}, {"member": "bare Cu(111)", "r²SCAN+rVV10": 0.43, "rev-vdW-DF2": 0.58, "optB88-vdW": 0.66}, {"member": "bare Mo(110)", "note": "Its binding on Mo(110) has these doubts. The bound molecule has a bond far longer than in the gas (C–O, by 20%), so it's only loosely called whole.", "r²SCAN+rVV10": -0.84, "rev-vdW-DF2": -0.64, "optB88-vdW": -0.54}, {"member": "bare Pt(111)", "note": "Its binding on Pt(111) has these doubts. The program warned of the electronic state or energy of the bound molecule (unconfirmed nonmagnetic state).", "r²SCAN+rVV10": 0.23, "rev-vdW-DF2": 0.39, "optB88-vdW": 0.5}, {"member": "bare TiN(100)", "note": "Its binding on TiN(100) has these doubts. The program warned of the electronic state or energy of the bound molecule (density in vacuum).", "r²SCAN+rVV10": -0.11, "rev-vdW-DF2": 0.0, "optB88-vdW": 0.07}, {"member": "bare W(110)", "note": "Its binding on W(110) has these doubts. The bound molecule has a bond far longer than in the gas (C–O, by 21%), so it's only loosely called whole.", "r²SCAN+rVV10": -1.02, "rev-vdW-DF2": -0.78, "optB88-vdW": -0.65}, {"member": "bare cubic TaN(100), distorted", "note": "Its binding on TaN(100) has these doubts. The single point of the bound molecule has a force of 0.14 eV/Å, where the run that made its structure had 0.02. That run had no spin, and the single point has moments. Our TaN(100) has only three planes, which may be too few. ", "r²SCAN+rVV10": -0.7, "rev-vdW-DF2": -0.42, "optB88-vdW": -0.44}, {"member": "wurtzite CoO(0001) with 5.7 bridging OH per nm² (a model of cobalt's native oxide)", "note": "On the cobalt oxide, rev-vdW-DF2 and optB88-vdW nearly close the slab's gap (to 0.1 and 0.2 eV, against 0.9 in r²SCAN+rVV10 and 2.6 in HSE06-D3(BJ)), so their values there deserve less trust. For two layers' loss by heat they put the products 0.4 to 1.1 eV (18 to 36%) below r²SCAN+rVV10's, where HSE06-D3(BJ) put them 0.3 eV above.", "r²SCAN+rVV10": 0.27, "rev-vdW-DF2": 0.37, "optB88-vdW": 0.4, "HSE06-D3(BJ)": 0.32}], "agreement": {"margin": 0.05, "all methods": {"on_each_member's_sign": {"agree": 13, "disagree": 2, "too_close_to_tell": 1}, "on_each_pair's_order": {"agree": 109, "disagree": 3, "too_close_to_tell": 8}}, "rev-vdW-DF2 against r²SCAN+rVV10": {"on_each_member's_sign": {"agree": 13, "disagree": 0, "too_close_to_tell": 3}, "on_each_pair's_order": {"agree": 112, "disagree": 0, "too_close_to_tell": 8}, "mean_difference": 0.122, "mean_absolute_difference_as_percent_of_the_mean_size": 30.0, "mean_absolute_difference_in_changes_between_members_as_percent_of_their_mean_size": 15.8}, "optB88-vdW against r²SCAN+rVV10": {"on_each_member's_sign": {"agree": 13, "disagree": 1, "too_close_to_tell": 2}, "on_each_pair's_order": {"agree": 113, "disagree": 1, "too_close_to_tell": 6}, "mean_difference": 0.175, "mean_absolute_difference_as_percent_of_the_mean_size": 42.4, "mean_absolute_difference_in_changes_between_members_as_percent_of_their_mean_size": 19.3}, "HSE06-D3(BJ) against r²SCAN+rVV10": {"on_each_member's_sign": {"agree": 4, "disagree": 1, "too_close_to_tell": 1}, "on_each_pair's_order": {"agree": 11, "disagree": 2, "too_close_to_tell": 2}, "mean_difference": 0.0917, "mean_absolute_difference_as_percent_of_the_mean_size": 42.2, "mean_absolute_difference_in_changes_between_members_as_percent_of_their_mean_size": 36.5}, "ωB97M-V against r²SCAN+rVV10": {"on_each_member's_sign": {"agree": 2, "disagree": 1, "too_close_to_tell": 1}, "on_each_pair's_order": {"agree": 4, "disagree": 0, "too_close_to_tell": 2}, "mean_difference": 0.015, "mean_absolute_difference_as_percent_of_the_mean_size": 30.4, "mean_absolute_difference_in_changes_between_members_as_percent_of_their_mean_size": 27.8}}}]}